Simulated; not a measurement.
{"formula": "MgCd2O3", "space_group": "P-3m1", "property": "Bader charges", "method": {"name": "r²SCAN, with Bader's analysis of the density", "program": "our DFT code", "known_error": "In our tests on over 100 crystals, our DFT code's and VASP's mean charges of an element differed by 0.01 e in the median, and by about 0.3 e at most, in perchlorates, where our DFT code's match a calculation with all the electrons."}, "notes": ["Sites are numbered by element in the order of the structure's list, and are given only where an element's atoms differ by 0.05 e or more.", "A Bader charge is not an oxidation state: in a salt it's usually smaller, and in an alloy it also counts how the atoms share the space.", "Our own script averages the atoms' charges, and gives any maximum of the density on a bond between two like atoms of a non-metal or metalloid to those atoms.", "The remaining notes are on the crystal's structure and ground state.", "The gap of an oxide of Zn, Cd, In or tetravalent Sn in r²SCAN is often half the real one."], "structure": {"cell": {"a": 3.197, "c": 8.001}, "sites": [["Mg", "1a", 0, 0, 0], ["Cd", "2d", "1/3", "2/3", 0.3234], ["O", "1b", 0, 0, 0.5], ["O", "2d", "1/3", "2/3", 0.858]], "relaxed_in": "r²SCAN", "starting_structure": "a calculated one from the Open Quantum Materials Database"}, "values": {"mean_charges_e": {"Mg": 1.75, "Cd": 1.23, "O": -1.41}, "charges_of_unlike_sites_e": {"O1": -1.25, "O2": -1.48}, "mean_basin_volumes_Å3": {"Mg": 4.8, "Cd": 13.5, "O": 13.0}}, "ground_state": {"method": "r²SCAN", "program": "our DFT code", "energy_above_hull_meV_per_atom": 52, "magnetic_order": "none"}, "run_times": {"this_property": ["Our DFT code, r²SCAN single point with Bader charges (6 atoms, 576 k-points): 7 s on 4 vCPUs (AMD EPYC)."]}}